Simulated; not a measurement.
{"formula": "CsLiHgS2", "space_group": "Cmme", "property": "point defect", "of": {"defect": "Ag on Hg's site"}, "method": {"name": "r²SCAN+rVV10 supercell at one k-point, searched from several starting structures in PBEsol, corrected for its size, and set against HSE06's band edges", "program": "VASP 6.6.1, with our DFT code for the band edges and the permittivity, and pydefect 0.10.1 for the correction", "known_error": "Twenty-four acceptors' levels were 0.26 eV from measured ones on average, and mostly too deep; formation energies were 0.5 eV off for Schottky and Frenkel pairs, nearly all in halides, and a like calculation of neutral oxygen vacancies was 0.8 eV off."}, "notes": ["Charges from +3 to −3 were calculated, in a supercell of 50 atoms whose images lie 9.9 Å apart. There, at one mean-value k-point, away from Γ, VASP relaxed 24 defect structures with PBEsol, and then, with r²SCAN+rVV10, the best at each charge that the defect held. A relaxation stops, often at its first step in the second functional, once it is predicted to gain under 4 meV more in the first or 8 meV in the second, and that gain is counted. One that runs out of steps may have up to 50 meV left. The size correction (after Kumagai and Oba) uses a static permittivity of 7.2 to 9.1 by axis.", "Each charge's spin was chosen at a k-point that splits degenerate levels, and in PBEsol unless another came close there, so a higher one may be the true one. Only the nearest neighbours are listed, so longer bonds may be left out.", "The remaining notes are on the crystal's structure and ground state.", "The gap in r²SCAN+rVV10 is typically 20 to 30% too narrow, by our tests.", "With spin–orbit coupling a gap in r²SCAN+rVV10 is usually too narrow, so it needn't be nearer the real one than the gap without."], "caution": "Some of these results are doubtful; see the notes after them.", "structure": {"cell": {"a": 6.146, "b": 14.265, "c": 6.137}, "sites": [["Cs", "4g", 0, 0.25, 0.26], ["Li", "4a", 0.25, 0, 0], ["Hg", "4d", 0, 0, 0.5], ["S", "8m", 0, 0.1057, 0.7886]], "relaxed_in": "r²SCAN+rVV10", "starting_structure": "a guess, made by putting other elements into another crystal's structure, and relaxing or resizing it with learned potentials"}, "values": {"stable_charges": null, "transition_levels": null, "formation_energy_with_fermi_level_at_valence_band_top_eV": null, "formation_energy_with_fermi_level_in_mid_gap_eV": null}, "ground_state": {"method": "r²SCAN+rVV10", "program": "our DFT code", "energy_above_hull_meV_per_atom": 0, "magnetic_order": "none"}, "notes_on_the_results": {"notes": ["The band edges are HSE06's, by our DFT code, 3.5 eV apart. Aligned by the mean electrostatic potential, HSE06's valence-band top lies 0.43 eV below r²SCAN+rVV10's, and its conduction-band bottom 0.18 eV above r²SCAN+rVV10's, whose gap is 2.88 eV with the supercell's settings. These values leave out spin–orbit coupling, which narrows the ground state's gap by 0.20 eV. Unless it is said below, a deep level stays put while those edges move, so its depth changes by that edge's shift.", "The defect's levels aren't settled, since at a charge of −3 the whole cell rearranged. Started from the same rearrangement, the perfect supercell gains nothing that matters in PBEsol, so the rearrangement is the defect's own, and reaches too far for this cell.", "The study goes on without counting those runs of the defect, so none of the numbers below is settled. As the Fermi level rises through the gap, the defect's charge goes from +2 to +1, then 0, then −1, then −3. (+2/+1) lies 0.07 eV above the valence-band top and 3.42 eV below the conduction-band bottom. (+1/0) lies 0.32 eV above the valence-band top and 3.17 eV below the conduction-band bottom. (0/−1) lies 0.79 eV above the valence-band top and 2.70 eV below the conduction-band bottom. (−1/−3) lies 3.40 eV above the valence-band top and 0.09 eV below the conduction-band bottom. It takes more than one electron at once (negative U), and there the charge −2 lies 0.18 eV higher.", "At a charge of −1, it has 2 S at 2.34 Å, where Hg had 2 S at 2.33 Å. At a charge of 0, with one unpaired electron and 68% of the atoms' spin on two S and one Ag, it has 2 S at 2.32 Å, where Hg had 2 S at 2.33 Å. At a charge of +1, it has 2 S at 2.31 to 2.38 Å, where Hg had 2 S at 2.33 Å, and lies 0.3 Å off the site, and 2 S atoms have moved 1.0 to 1.2 Å off their sites, and two S have formed a bond of 2.17 Å. At a charge of −3, it has 2 S at 2.36 Å, where Hg had 2 S at 2.33 Å. At a charge of +2, with one unpaired electron and 45% of the atoms' spin on one S, it has 2 S at 2.31 to 2.39 Å, where Hg had 2 S at 2.33 Å, and lies 0.4 Å off the site, and 2 S atoms have moved 1.0 to 1.2 Å off their sites, and two S have formed a bond of 2.16 Å.", "Formation energy, not settled: −0.01 eV with the Fermi level in mid-gap (0.55 eV at the valence-band top and −1.93 eV at the conduction-band bottom), under the conditions of growth that favour the defect most, with chemical potentials, counted from the elements at 0 K, of −0.11 eV for Ag and −0.54 eV for Hg, in equilibrium with solid Li₂S from the Materials Project, solid Cs₂S₃ from the Materials Project and solid Cs₂Ag₄S₃ (structure by analogy). Where the energy is below zero, the defect would form until it had moved the Fermi level.", "At a charge of 0 the defect can capture an electron from the conduction-band bottom, which frees 2.70 eV. Its luminescence isn't settled, since its levels aren't, so these numbers are only for information. The atoms then move, by 2.7 amu^½ Å in mass-weighted distance, and give 0.27 eV to phonons, so the emission peaks at 2.43 eV. Of that relaxation, 0.17 eV is the correction for the cell's size, mostly for the ions' polarisation beyond it. The motion and its forces are only those within the cell. By the forces that set off that motion, the phonons' mean energy is 32 meV, and so the Huang–Rhys factor is 8.5. That makes the band 0.22 eV wide at half its height in the cold, and 0.29 eV at 300 K. The two states' parabolas cross 5.5 eV up, which is the classical barrier to capture without light. Any error in HSE06's gap passes into these energies.", "At a charge of −3 at least one starting structure didn't settle, or rearranged the whole cell, and is left out. Where Ag has a partly filled d or f shell, its levels are less sure, since r²SCAN misplaces such a shell. That near the valence-band top, and at so high a charge, (+2/+1) may not lie in the gap at all, given the error of the correction for the cell's size. That near the conduction-band bottom, and at so high a charge, (−1/−3) may not lie in the gap at all, given the error of the correction for the cell's size. Not every starting structure settled in the search for a distortion that traps a hole at a charge of −3, so a lower state at a charge of −2 may have been missed.", "These further numbers aren't settled. Another state at a charge of −3 isn't counted, since the whole cell rearranged. If it is counted, then by r²SCAN+rVV10's own states, at +2, +1, 0, −1, −2 and −3, (−1/−3) lies 0.28 eV below the conduction-band bottom. At a charge of −2 the search for a trapped hole found one that is bound by 3.07 eV, but without the hole that structure relaxes in PBEsol to 0.12 eV below the counted one at −3.", "The remaining notes are on the crystal's structure and ground state.", "Learned potentials relaxed some other structures of this formula and put them higher, and DFT didn't calculate them, so one may still be lower."]}, "run_times": {"this_property": ["Our DFT code, r²SCAN single point, 2 runs (10 atoms): 8 s (36 k-points) and 15 s (144 k-points) on 4 vCPUs (Intel Xeon).", "Our DFT code, r²SCAN single point with band energies, 4 runs (10 atoms): from 5 s (90 k-points, bands at 4 k-points) to 22 s (36 k-points, bands at 64 k-points) on 4 vCPUs, summing to 54 s.", "Our DFT code, HSE06 single point with band energies (10 atoms, 36 k-points, bands at 4 k-points): 46 s on 16 vCPUs (AMD EPYC).", "Our DFT code, r²SCAN DFPT Γ-point phonons, permittivity and Born charges with their ground state (10 atoms, 36 k-points, further k-points of its own for the field's response): 15 s on 16 vCPUs (AMD EPYC).", "pydefect, finite-size charge corrections, 35 runs: 1 to 3 s each on 4 vCPUs, summing to 74 s.", "Its runs, timed or not, include those on the perfect crystal, and any on an element, but not those behind its hull of competing phases."]}}